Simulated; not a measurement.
{"material": "amorphous SiO₂/largely crystalline HfO₂ with an oxide layer of Pm, at 3.6×10¹⁴ cations/cm²", "family": "thinner and thicker dipole layers between amorphous silica and largely crystalline hafnia", "design": {"dopant": "Pm", "codopant": null, "share": 50, "cations": 4}, "added_cations_1e14_per_cm2": {"Pm": 3.63}, "method": "Learned potentials made this structure. NEP89 quenched the two films, and PET-MAD relaxed them, and then, with every mass set to 25 u, melted the middle of the stack at 5000 K, held it at 3200 K for 4.5 ps, cooled it to 1400 K in 9 ps and then to 100 K, and relaxed it. r²SCAN in our DFT code at 500 eV (PAW, Γ point, dipole correction) then relaxed it for up to 12 steps, towards 0.12 eV/Å. Atoms tagged 0 stayed where the potentials put them, and those tagged 2 moved as one body. The undoped stacks' and crystalline oxides' values were calculated beforehand in our DFT code, with the same PAW files. A threshold shift is the vacuum step of a blank, which is the same stack with a layer of HfO₂, less this stack's. The learned potential is poor for open 4f shells, so it melted La in place of Pm, and only the DFT relaxation tells the two apart. There Pm is trivalent, with its 4f electrons held in the core, so their levels are left out of the gap. The blank's layer has as many cations as this one. What HSE06 adds to the blank is taken from a blank with eight. No cell was tested for whether bonds still join the silica to the hafnia.", "check_against_measurements": "At this dose the method failed its check. With La, Al and Y, mean shifts from the blank were 0.165 V off, where predicting no shift gives 0.166, though the three came out in the measured order. From the stack with no layer, which wasn't the check's zero, they were 0.05 V off. The measured values were interpolated or scaled from other doses, and the other elements and quantities are unchecked at this one. No measured shift was compared for Pm.", "limits": "There is no silicon channel, gate metal or fixed charge, and the layer was put at the interface by hand. The potentials have no explicit long-range electrostatics. PET-MAD's energies favour large dipoles more than r²SCAN's do, so it probably exaggerates differences between layers. The slab's free faces can set its gap. The melt's height is fixed by an assumed volume for each oxide, which the added thickness mostly repeats.", "note": "This is one small glass. Its step scatters from glass to glass by 0.6 to 1.2 V, depending on the layer, so only the mean of many is a prediction. A state's shares are as our DFT code divides it among the atoms, and another division would give other shares.", "caution": "Some of these results are doubtful; see the notes after them.", "zero_of_the_shifts": "The blank only adds HfO₂ to HfO₂, which should shift nothing, yet its vacuum step lies 0.21 ± 0.05 V from that of the stack with no layer, for an unknown cause. So the zero of these shifts is unsure by about that much, and those from the blank were mostly more negative than the measured ones.", "threshold_shift_of_all_cells_V": {"mean": -0.421, "standard_error": 0.082, "cells": 128, "mean_from_the_stack_with_no_layer": -0.207}, "r2SCAN": {"vacuum_step_hafnia_less_silica_eV": -0.829, "slab_gap_eV": 4.001, "highest_filled_state_shares": {"O": 0.95, "Si": 0.0, "Hf": 0.05, "Pm": 0.0}, "lowest_empty_state_shares": {"O": 0.51, "Si": 0.03, "Hf": 0.41, "Pm": 0.05}, "threshold_shift_V": -0.809, "largest_force_left_eV_per_angstrom": 0.118, "dopants": {"Pm": {"effective_coordination_number": 5.18, "oxygen_bond_angstrom": 2.378, "share_of_its_oxygens_on_Si": 0.28, "share_of_its_oxygens_on_Hf": 0.83}}, "Si_O_Si_bridges": 42, "oxygens_on_one_Si": 12, "O_O_bonds": 0}, "HSE06_on_that_structure": {"vacuum_step_hafnia_less_silica_eV": -0.905, "slab_gap_eV": 5.04}, "structure_from_the_learned_potentials": {"cell_angstrom": [10.5, 10.5, 27.0], "elements": "O O Si O Si O Si O O O O Si O Si O O Si O O O O O O Si O O O O Si O O O Si Si Si O O Si O O Si O Si O O Si Si O O Si O Si Si O Si Si O O O O O O O O O O O Si O O Si Si O O Hf Hf O O O Hf Hf O O O O Hf Hf O Hf O Hf Hf O O O O O O O Hf Hf O O O O O O O O O Hf Hf O O O Hf Hf O O Hf O Hf O O O O Hf O Hf Hf O Hf Hf O O O O O Hf O Hf O O O O O Pm Pm O O O Pm O Pm", "tags": "0000110011101101010100000011000010000101101100111010111101000110010010101112212211121221222121112122111121111221121212222122211122211222121212211111111111", "positions_angstrom": [[2.664, 7.051, 7.223], [5.564, 3.476, 7.695], [6.219, 0.589, 6.724], [2.446, 10.055, 8.634], [5.38, 4.307, 11.447], [5.815, 0.484, 10.094], [6.163, 3.412, 6.194], [1.375, 8.033, 5.19], [3.512, 10.373, 11.223], [6.781, 6.821, 9.828], [9.385, 6.647, 9.531], [8.824, 4.387, 7.012], [5.143, 5.96, 11.647], [8.29, 3.086, 11.419], [7.292, 1.156, 7.836], [0.553, 6.357, 11.75], [5.41, 6.345, 5.701], [4.138, 7.16, 9.546], [6.736, 7.254, 5.391], [0.186, 10.29, 9.943], [0.376, 8.959, 7.442], [8.032, 5.595, 7.692], [9.531, 3.603, 8.252], [0.558, 3.048, 8.274], [3.46, 4.846, 8.273], [6.916, 9.828, 5.99], [8.511, 2.56, 12.934], [7.917, 2.099, 10.214], [0.179, 8.973, 5.843], [4.008, 6.889, 5.006], [3.392, 2.081, 8.295], [5.607, 4.732, 5.377], [0.789, 3.108, 11.278], [7.649, 8.38, 6.182], [3.836, 6.4, 8.15], [9.908, 4.815, 5.871], [5.872, 1.86, 5.727], [8.346, 7.876, 15.346], [5.21, 6.528, 7.299], [1.159, 7.938, 9.707], [9.388, 9.938, 10.914], [7.77, 8.082, 7.792], [5.4, 7.197, 10.567], [7.022, 4.139, 11.547], [9.162, 8.438, 5.544], [3.307, 0.58, 7.672], [7.987, 6.805, 8.744], [9.65, 8.407, 11.405], [0.805, 1.69, 12.154], [0.934, 4.253, 5.766], [1.935, 4.005, 11.914], [4.21, 3.451, 8.558], [7.281, 0.821, 9.458], [5.549, 0.495, 12.781], [1.027, 9.342, 8.888], [5.113, 10.255, 11.376], [0.987, 2.714, 5.144], [4.772, 3.648, 10.102], [1.383, 4.032, 7.295], [1.86, 5.415, 5.133], [4.829, 0.07, 7.42], [1.171, 2.867, 9.727], [8.162, 10.02, 9.842], [2.594, 0.757, 6.217], [7.766, 3.491, 6.212], [9.767, 3.756, 11.192], [0.278, 0.039, 5.337], [2.464, 6.873, 5.603], [5.463, 8.602, 11.402], [0.528, 1.597, 7.526], [10.464, 7.24, 10.576], [1.073, 1.298, 5.996], [2.05, 8.012, 16.822], [9.126, 2.228, 15.413], [9.075, 5.182, 17.811], [2.353, 8.63, 21.573], [0.883, 8.633, 20.179], [2.558, 5.879, 14.212], [8.854, 8.641, 19.972], [2.355, 1.628, 21.572], [8.91, 8.605, 17.96], [7.507, 9.928, 17.743], [3.895, 3.394, 15.301], [1.207, 10.381, 21.993], [4.711, 8.737, 16.171], [2.354, 5.126, 21.57], [10.271, 3.379, 20.457], [4.385, 6.927, 18.404], [7.608, 5.132, 21.557], [3.652, 6.879, 21.943], [5.017, 6.881, 20.467], [0.923, 9.773, 16.562], [3.651, 10.379, 21.948], [4.796, 3.393, 18.152], [7.514, 4.479, 16.834], [4.783, 5.752, 16.096], [8.854, 1.631, 19.975], [7.998, 7.131, 16.78], [0.886, 5.129, 20.174], [5.015, 10.38, 20.47], [0.293, 2.84, 16.459], [9.706, 8.723, 15.891], [2.496, 0.023, 17.567], [2.159, 2.907, 17.414], [3.6, 8.634, 19.987], [0.778, 3.316, 14.432], [0.581, 9.918, 13.646], [3.097, 1.571, 13.721], [4.903, 10.384, 18.278], [6.129, 8.632, 20.174], [5.018, 3.38, 20.466], [5.048, 2.047, 14.02], [5.201, 1.32, 16.044], [6.132, 1.629, 20.18], [10.336, 10.029, 18.184], [10.273, 6.881, 20.456], [3.624, 8.706, 17.866], [8.904, 6.884, 21.925], [6.461, 10.378, 21.992], [7.606, 8.632, 21.558], [8.857, 5.132, 19.972], [5.629, 4.037, 16.352], [1.207, 3.381, 21.994], [8.903, 10.383, 21.935], [3.603, 1.627, 19.986], [10.066, 6.892, 18.39], [2.552, 3.924, 13.795], [2.923, 8.764, 13.585], [7.609, 1.629, 21.563], [10.269, 10.383, 20.46], [3.652, 3.376, 21.942], [6.135, 10.065, 16.431], [10.012, 1.258, 13.743], [6.132, 5.132, 20.172], [6.462, 3.384, 21.988], [1.21, 6.878, 21.988], [9.05, 0.246, 12.237], [8.902, 3.382, 21.928], [2.332, 0.041, 12.801], [3.603, 5.126, 19.986], [3.69, 1.664, 17.77], [0.885, 1.632, 20.178], [6.463, 6.882, 21.986], [0.762, 0.983, 15.637], [7.163, 8.942, 15.02], [4.614, 3.626, 12.703], [4.478, 7.266, 14.296], [2.915, 5.352, 17.657], [6.455, 3.387, 14.633], [10.245, 4.88, 16.211], [8.809, 6.859, 14.207], [0.726, 7.453, 13.678], [10.034, 3.458, 18.301], [8.574, 4.353, 14.482]]}, "structure_after_r2SCAN": {"cell_angstrom": [10.5, 10.5, 27.0], "elements": "O O Si O Si O Si O O O O Si O Si O O Si O O O O O O Si O O O O Si O O O Si Si Si O O Si O O Si O Si O O Si Si O O Si O Si Si O Si Si O O O O O O O O O O O Si O O Si Si O O Hf Hf O O O Hf Hf O O O O Hf Hf O Hf O Hf Hf O O O O O O O Hf Hf O O O O O O O O O Hf Hf O O O Hf Hf O O Hf O Hf O O O O Hf O Hf Hf O Hf Hf O O O O O Hf O Hf O O O O O Pm Pm O O O Pm O Pm", "tags": "0000110011101101010100000011000010000101101100111010111101000110010010101112212211121221222121112122111121111221121212222122211122211222121212211111111111", "positions_angstrom": [[2.664, 7.051, 7.223], [5.564, 3.476, 7.695], [6.219, 0.589, 6.724], [2.446, 10.055, 8.634], [5.307, 4.327, 11.441], [5.86, 0.384, 10.024], [6.163, 3.412, 6.194], [1.375, 8.033, 5.19], [3.552, 10.408, 11.143], [6.747, 6.81, 9.814], [9.345, 6.68, 9.574], [8.824, 4.387, 7.012], [5.096, 5.976, 11.659], [8.237, 3.121, 11.358], [7.292, 1.156, 7.836], [0.499, 6.33, 11.794], [5.41, 6.345, 5.701], [4.12, 7.168, 9.542], [6.736, 7.254, 5.391], [0.291, 10.271, 10.014], [0.376, 8.959, 7.442], [8.032, 5.595, 7.692], [9.531, 3.603, 8.252], [0.558, 3.048, 8.274], [3.46, 4.846, 8.273], [6.916, 9.828, 5.99], [8.448, 2.6, 12.861], [7.87, 2.108, 10.182], [0.179, 8.973, 5.843], [4.008, 6.889, 5.006], [3.392, 2.081, 8.295], [5.607, 4.732, 5.377], [0.743, 3.144, 11.229], [7.649, 8.38, 6.182], [3.836, 6.4, 8.15], [9.908, 4.815, 5.871], [5.872, 1.86, 5.727], [8.147, 7.891, 15.086], [5.21, 6.528, 7.299], [1.147, 7.894, 9.693], [9.441, 9.952, 10.939], [7.77, 8.082, 7.792], [5.378, 7.194, 10.566], [6.949, 4.154, 11.515], [9.162, 8.438, 5.544], [3.307, 0.58, 7.672], [7.973, 6.805, 8.75], [9.723, 8.434, 11.457], [0.774, 1.718, 12.074], [0.934, 4.253, 5.766], [1.896, 4.056, 11.82], [4.21, 3.451, 8.558], [7.316, 0.793, 9.438], [5.615, 0.509, 12.682], [1.047, 9.308, 8.892], [5.132, 10.234, 11.324], [0.987, 2.714, 5.144], [4.756, 3.643, 10.092], [1.383, 4.032, 7.295], [1.86, 5.415, 5.133], [4.829, 0.07, 7.42], [1.176, 2.85, 9.707], [8.265, 10.038, 9.818], [2.594, 0.757, 6.217], [7.766, 3.491, 6.212], [9.718, 3.777, 11.112], [0.278, 0.039, 5.337], [2.464, 6.873, 5.603], [5.438, 8.578, 11.428], [0.528, 1.597, 7.526], [10.462, 7.225, 10.612], [1.073, 1.298, 5.996], [1.862, 8.137, 16.431], [8.965, 2.396, 15.326], [8.884, 5.421, 17.523], [2.152, 8.81, 21.257], [0.682, 8.813, 19.864], [2.374, 5.918, 14.192], [8.653, 8.821, 19.656], [2.154, 1.808, 21.257], [8.806, 8.785, 17.648], [7.338, 10.034, 17.456], [3.677, 3.27, 15.245], [1.006, 10.561, 21.678], [4.471, 8.839, 15.83], [2.153, 5.306, 21.255], [10.07, 3.559, 20.142], [4.227, 7.111, 18.076], [7.407, 5.312, 21.241], [3.451, 7.059, 21.627], [4.816, 7.061, 20.151], [0.778, 9.925, 16.102], [3.45, 10.559, 21.632], [4.628, 3.565, 17.876], [7.382, 4.642, 16.494], [4.635, 5.774, 15.768], [8.653, 1.811, 19.659], [7.826, 7.233, 16.571], [0.685, 5.309, 19.858], [4.814, 10.56, 20.154], [0.115, 3.077, 16.336], [9.505, 8.77, 15.561], [2.366, 0.189, 17.109], [1.969, 3.167, 17.29], [3.399, 8.814, 19.671], [0.584, 3.42, 14.186], [0.604, 10.003, 13.875], [3.053, 1.361, 13.587], [4.702, 10.508, 17.951], [5.928, 8.812, 19.858], [4.817, 3.56, 20.151], [4.944, 2.025, 13.835], [5.231, 1.428, 15.8], [5.931, 1.809, 19.865], [10.203, 10.182, 17.791], [10.072, 7.061, 20.14], [3.394, 8.86, 17.543], [8.704, 7.064, 21.609], [6.26, 10.558, 21.676], [7.406, 8.812, 21.243], [8.656, 5.312, 19.656], [5.536, 4.102, 16.091], [1.006, 3.561, 21.678], [8.702, 10.563, 21.62], [3.402, 1.807, 19.671], [9.931, 7.075, 18.09], [2.418, 4.009, 13.714], [2.651, 8.631, 13.178], [7.408, 1.809, 21.247], [10.068, 10.563, 20.144], [3.451, 3.556, 21.627], [5.965, 10.107, 16.17], [9.975, 1.436, 13.742], [5.931, 5.312, 19.857], [6.261, 3.564, 21.672], [1.009, 7.058, 21.672], [9.125, 0.268, 12.249], [8.701, 3.562, 21.612], [2.156, 0.017, 12.543], [3.402, 5.306, 19.671], [3.494, 1.857, 17.369], [0.684, 1.812, 19.862], [6.262, 7.062, 21.671], [0.642, 1.288, 15.527], [6.918, 8.894, 14.744], [4.432, 3.66, 12.634], [4.257, 7.367, 14.094], [2.887, 5.452, 17.37], [6.295, 3.492, 14.361], [10.1, 5.074, 15.954], [8.628, 6.809, 14.009], [0.604, 7.453, 13.699], [9.773, 3.663, 18.052], [8.405, 4.409, 14.317]]}, "notes_on_the_results": {"known_limit": "Where our DFT code holds a lanthanide's 4f shell in the core, it uses pslibrary's PAW files with an added f projector. That projector was set by agreement with VASP, so a repeat in VASP isn't wholly independent. "}, "run_times": ["melt and quench of 2 cells with the learned potential PET-MAD, 64 runs (154 atoms): 2,827 to 5,290 s each on 4 vCPUs (AMD EPYC).", "r²SCAN relaxation in our DFT code, 128 runs (154 atoms): 116 to 854 s each on 16 vCPUs (AMD EPYC, Intel Xeon).", "HSE06 single point in our DFT code, 4 runs (154 atoms): 492 to 603 s each on 16 vCPUs (AMD EPYC)."]}